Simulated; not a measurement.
{"formula": "Sr2YMnS5", "space_group": "Cmc2_1", "property": "refractive index and optical absorption", "method": {"name": "r²SCAN by independent particles, moved to HSE06's gap, without excitons, local fields, phonons or spin–orbit coupling", "program": "dft", "known_error": "We have no test on magnets, and in our tests on 54 other crystals with direct gaps over 1.2 eV, it missed the refractive index measured below the gap by 3% on average."}, "notes": ["HSE06 can hold up moments and open a false gap in a compound that is really a metal, as many with one d electron or a mixed valence are.", "The onsets share the error of HSE06's gap. In our tests on 44 magnetic insulators of 3d metals, HSE06 missed the measured gap, mostly an edge of absorption, by 0.7 eV on average, and was usually too wide.", "The remaining notes are on the crystal's structure and ground state.", "r²SCAN can choose the wrong magnetic order, or give one to a crystal that really has none."], "caution": "Some of these results are doubtful; see the notes after them.", "values": {"refractive_index_at_long_wavelengths": 2.89, "electronic_permittivity": 8.34, "refractive_index_at_589_nm": 2.28, "refractive_index_at_589_nm_by_polarisation": {"along a": 2.0, "along b": 2.55, "along c": 2.26}, "birefringence_at_long_wavelengths": 0.414, "birefringence_at_589_nm": 0.557, "abbe_number": null, "onset_of_direct_absorption_at_1_per_μm_eV": 0.94, "onset_above_band_gap_eV": 0.11, "onset_of_direct_absorption_at_10_per_μm_eV": 1.01, "direct_absorption_at_589_nm_per_μm": 12, "efficiency_of_an_ideal_solar_cell_0.5_μm_thick_by_direct_absorption_percent": 25.4}, "structure": {"cell": {"a": 4.057, "b": 17.403, "c": 12.193}, "sites": [["Sr", "4a", 0, 0.1199, 0], ["Sr", "4a", 0, 0.1245, 0.3509], ["Y", "4a", 0, 0.1998, 0.6593], ["Mn", "4a", 0, 0.4468, 0.2518], ["S", "4a", 0, 0.0324, 0.6676], ["S", "4a", 0, 0.3038, 0.0125], ["S", "4a", 0, 0.3185, 0.3159], ["S", "4a", 0, 0.3497, 0.6748], ["S", "4a", 0, 0.4993, 0.9159]], "relaxed_in": "r²SCAN", "starting_structure": "a calculated one from the Alexandria database"}, "ground_state": {"method": "r²SCAN", "program": "dft", "energy_above_hull_meV_per_atom": 60, "magnetic_order": "antiferromagnetic"}, "notes_on_the_results": {"notes": ["Every transition is moved up by 0.65 eV, which makes the least direct gap 0.94 eV, as in HSE06. The band gap in HSE06 is 0.82 eV, and without phonons nothing is absorbed between the two.", "The transition across r²SCAN's least direct gap is forbidden or nearly so: its Kane energy 2|p|²/m is under 0.01 eV. No transition at that point up to 3.0 eV higher has a mean Kane energy of 1 eV. But absorption is strong just above that gap, so the transition across the least direct gap doesn't describe the edge.", "The polarisations' onsets lie close together: their spread, from where one reaches 1 per μm to where all do, is 0.01 eV.", "Up to 8 eV, the mean ε₂, smoothed by 0.1 eV, has peaks of 11 at 1.1 eV and 3.3 at 1.7 eV.", "Light of 589 nm lies above the direct gap, so the index there is the real part of a complex one, which we haven't tested and which can change fast with the wavelength. The mean index doesn't rise from 656 nm to 486, where it is 2.32 and 2.17, so it has no Abbe number.", "Sunlight (AM1.5G) offers 53.0 mA/cm² above the band gap of 0.82 eV, of which a film 500 nm thick on a mirror, with no reflection at its front, absorbs 51.2 by direct transitions. With only the radiative loss of a perfect absorber with that gap, a film's efficiency would be 25.4%. That is as uncertain as the absorption near the edge.", "The shift exceeds the gap that it corrects, so the strength of the absorption near the edge is uncertain. Where that absorption is strong, the index is uncertain too, even at long wavelengths. In a magnet one shift for all transitions is crude, and those within an ion's own shell, which colour many such crystals, are missing.", "The order of its spins splits polarisations that the given structure makes alike, so the spread of the onsets is unsure, and the birefringence may owe something to that order.", "The remaining notes are on the crystal's structure and ground state.", "Against the structure on which the magnetic orders were first compared, the lowest one's relaxation strains the crystal by up to 1.3% and shifts atoms by up to 0.14 Å.", "Calculated moments can open a gap as narrow as this crystal's in one that is really a metal, as r²SCAN's do in TaSe₂, though a real gap may also be wider."]}, "run_times": {"this_property": ["HSE06 single point with band energies, 4 runs (36 atoms, 8 k-points, spin-polarised): from 2.4 min (bands at 5 k-points) to 5.9 min (bands at 11 k-points) on 32 vCPUs (AMD EPYC), summing to 18 min.", "PBEsol+U single point, 2 runs (36 atoms, 4 k-points, spin-polarised): 19 to 22 s each on 4 vCPUs (AMD EPYC).", "PBEsol+U search for the lowest filling of the orbitals (36 atoms, 4 k-points, spin-polarised, light settings): 21 s on 4 vCPUs (AMD EPYC).", "HSE06 single point with band energies (36 atoms, 8 k-points, bands at 5 k-points, spin-polarised): 19 min on 32 vCPUs (AMD EPYC).", "r²SCAN single point with independent-particle optics, 2 runs (36 atoms, 96 k-points, spin-polarised): 4.7 min (1 k-point for the optics, 125 empty bands) and 2.3 h (238 empty bands, k·p interpolation between the k-points) on 16 vCPUs (AMD EPYC).", "Together these used 58 vCPU-hours."]}}